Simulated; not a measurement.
{"formula": "Cs10Po4Se", "space_group": "I4/m", "property": "orbital make-up of the electronic states", "method": {"name": "r²SCAN+rVV10, with Löwdin's projections of the states", "program": "our DFT code", "known_error": "In our tests on 61 crystals, our DFT code and VASP agreed within 0.05 eV on a centre and 1 point on a share nine times in ten, but another choice of orbitals often changes a share by 10 to 60% of itself, and typically moves a centre by 0.1 eV, or by 0.3 for an early metal's d and 0.7 for a metal's p."}, "notes": ["Our DFT code projects the states on free atoms' orbitals, made orthogonal by Löwdin's method, and our own script averages over energy, so counts and shares are approximate.", "A shell's centre is the mean energy of the middle 80% of its filled states, over all its element's atoms, and its marks are the means around their 10% and 90% points. Its count includes its share of the bonds, so a formally empty shell has one too.", "Energies are from the valence-band top, and states are counted down to −17 eV. A shell may have gaps between its marks, so its centre is a mean and needn't be a level. Weight in a distant band can pull a mark far out, and the centre too.", "The shares of the highest filled and the lowest empty state are means over any states that are degenerate with them. Those within 0.3 eV can differ, since a flatter band nearby can outweigh that state.", "The empty d shell of Cs isn't projected on, so the other atoms' shares take in part of that weight.", "These states are calculated without spin–orbit coupling, which would split Cs 5p, Po 6p and Se 4p.", "The remaining notes are on the crystal's structure and ground state.", "Nearly all the compounds of Po from which the hull is built are copies of like elements' compounds, so a missing competing phase is likelier than usual.", "Without spin–orbit coupling, the gap in r²SCAN+rVV10 of a compound of Pb, Bi or Po can be far wider than the real one, as it is in PbTe and Bi₂Te₃.", "With spin–orbit coupling a gap in r²SCAN+rVV10 is usually too narrow, so it needn't be nearer the real one than the gap without."], "caution": "Some of these results are doubtful; see the notes after them.", "values": {"filled_shells": {"Cs 5p": {"electrons_per_atom": 6.0, "centre_eV": -8.67, "lower_mark_eV": -8.9, "upper_mark_eV": -8.5}, "Po 6p": {"electrons_per_atom": 5.3, "centre_eV": -0.27, "lower_mark_eV": -0.6, "upper_mark_eV": -0.1}, "Se 4p": {"electrons_per_atom": 5.4, "centre_eV": -0.4, "lower_mark_eV": -0.6, "upper_mark_eV": -0.1}}, "shares_within_0.3_eV_of_the_valence_band_top_percent": {"Po 6p": 82, "Se 4p": 10, "the rest": 8}, "shares_within_0.3_eV_of_the_conduction_band_bottom_percent": {"Po 6p": 3, "the rest": 96}, "shares_of_the_highest_filled_state_percent": {"Po 6p": 83, "Se 4p": 12, "the rest": 5}, "shares_of_the_lowest_empty_state_percent": {"the rest": 100}}, "structure": {"cell": {"a": 14.053, "c": 8.908}, "sites": [["Cs", "4d", 0, 0.5, 0.25], ["Cs", "16i", 0.0957, 0.1918, 0.2379], ["Po", "8h", 0.2033, 0.399, 0], ["Se", "2a", 0, 0, 0]], "relaxed_in": "r²SCAN+rVV10", "starting_structure": "a guess, made by putting other elements into another crystal's structure, with its cell estimated from like compounds, by learned potentials and a fit to DFT's volumes"}, "ground_state": {"method": "r²SCAN+rVV10", "program": "our DFT code", "energy_above_hull_meV_per_atom": 29, "magnetic_order": "none"}, "notes_on_the_results": {"notes": ["The highest energy at which Cs 5p holds most of the states is −8.39 eV, and the next band begins 7.65 eV above that.", "The rest of the states lies in shells that aren't named, such as most elements' outer s, or in no orbital, as between the atoms. At the conduction-band bottom it is so large that the named shells are a poor description. Most metals' empty p shells aren't projected on, so their neighbours' counts and shares take in part of that weight."]}, "run_times": {"this_property": ["Our DFT code, r²SCAN+rVV10 single point with density of states (15 atoms, 4×4×4 k-mesh, 8×8×8 k-mesh for the density of states): 3.5 min on 16 vCPUs (Intel Xeon)."]}}